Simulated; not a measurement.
{"formula": "CrPd3Au2", "space_group": "Cmmm", "property": "orbital make-up of the electronic states", "method": {"name": "r²SCAN, with Löwdin's projections of the states", "program": "our DFT code", "known_error": "In our tests on 61 crystals, our DFT code and VASP agreed within 0.05 eV on a centre and 1 point on a share nine times in ten, but another choice of orbitals often changes a share by 10 to 60% of itself, and typically moves a centre by 0.1 eV, or by 0.3 for an early metal's d and 0.7 for a metal's p."}, "notes": ["Our DFT code projects the states on free atoms' orbitals, made orthogonal by Löwdin's method, and our own script averages over energy, so counts and shares are approximate.", "A shell's centre is the mean energy of the middle 80% of its filled states, over all its element's atoms, and its marks are the means around their 10% and 90% points. Its count includes its share of the bonds, so a formally empty shell has one too.", "Energies are from the Fermi level, and states are counted down to −12 eV, or −17 for Cr 3d. A shell may have gaps between its marks, so its centre is a mean and needn't be a level. Weight in a distant band can pull a mark far out, and the centre too.", "Densities of states are of both spins, and are converged to about 5%, except beside narrow peaks and in dips. Those at the Fermi level are averaged over about 0.1 eV, so beside a steep edge they take in its tail.", "The rest of the states lies in shells that aren't named, such as most elements' outer s, or in no orbital, as between the atoms. Most metals' empty p shells aren't projected on, so their neighbours' counts and shares take in part of that weight.", "These states are calculated without spin–orbit coupling, which would split Au 5d.", "The remaining notes are on the crystal's structure and ground state.", "r²SCAN puts the magnetic metals Cr, Fe and Co too low in energy beside many of their compounds, so one that has been made can seem unstable, most of all where that element is among its competing phases.", "r²SCAN can give a metal moments that are too large, or that the real one lacks, and can choose the wrong order."], "values": {"filled_shells": {"Cr 3d": {"electrons_per_atom": 4.8, "centre_eV": -1.78, "lower_mark_eV": -4.1, "upper_mark_eV": -0.3}, "Pd 4d": {"electrons_per_atom": 9.4, "centre_eV": -2.52, "lower_mark_eV": -4.9, "upper_mark_eV": -0.8}, "Au 5d": {"electrons_per_atom": 9.7, "centre_eV": -4.2, "lower_mark_eV": -5.7, "upper_mark_eV": -1.6}}, "states_at_the_fermi_level_per_eV_per_atom": 0.64, "mean_states_per_eV_per_atom_in_ranges_from_the_fermi_level": {"−1.5 to 0 eV": 1.32, "−0.3 to 0 eV": 0.85, "0 to 0.3 eV": 0.58, "0 to 1.5 eV": 0.37}, "shares_at_the_fermi_level_percent": {"Pd 4d": 44, "Cr 3d": 31, "Au 5d": 8, "the rest": 17}, "states_at_the_fermi_level_per_eV_per_atom_of_its_element": {"Cr 3d": 1.19, "Pd 4d": 0.57, "Au 5d": 0.16}}, "structure": {"cell": {"a": 4.017, "b": 12.073, "c": 7.743}, "sites": [["Cr", "4i", 0, 0.1654, 0], ["Pd", "4k", 0, 0, 0.2437], ["Pd", "8n", 0, 0.3307, 0.2349], ["Au", "2b", 0.5, 0, 0], ["Au", "2c", 0.5, 0, 0.5], ["Au", "4j", 0, 0.1678, 0.5]], "relaxed_in": "r²SCAN", "starting_structure": "a calculated one from the Alexandria database"}, "ground_state": {"method": "r²SCAN", "program": "our DFT code", "energy_above_hull_meV_per_atom": 16, "magnetic_order": "antiferromagnetic"}, "notes_on_the_results": {"notes": ["Within 1.5 eV of the Fermi level the density of states, per eV and atom and averaged over about 0.1 eV, is highest (1.75) at the lower end of that range. Within 1.5 eV of the Fermi level it is lowest (0.23) at +0.50 eV.", "The remaining notes are on the crystal's structure and ground state.", "Another structure of this formula, one built by analogy with a form of TiPd₃Au₂, in space group Cmmm too but with its atoms arranged differently, lies 14 meV per atom below the crystal."]}, "run_times": {"this_property": ["Our DFT code, r²SCAN single point with density of states (24 atoms, 9×9×9 k-mesh, 17×17×17 k-mesh for the density of states, spin-polarised): 13 min on 16 vCPUs (AMD EPYC)."]}}